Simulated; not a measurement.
{"formula": "AlZr4N3", "space_group": "P6_3/mmc", "property": "Bader charges", "method": {"name": "r²SCAN, with Bader's analysis of the density", "program": "our DFT code", "known_error": "In our tests on over 100 crystals, our DFT code's and VASP's mean charges of an element differed by 0.01 e in the median, and by about 0.3 e at most, in perchlorates, where our DFT code's match a calculation with all the electrons."}, "notes": ["Sites are numbered by element in the order of the structure's list, and are given only where an element's atoms differ by 0.05 e or more.", "A Bader charge is not an oxidation state: in a salt it's usually smaller, and in an alloy it also counts how the atoms share the space.", "Our own script averages the atoms' charges, and gives any maximum of the density on a bond between two like atoms of a non-metal or metalloid to those atoms.", "Electrons between the atoms, as in an electride, count as an atom's unless the density has a maximum there."], "values": {"mean_charges_e": {"Al": -0.93, "Zr": 1.7, "N": -1.96}, "charges_of_unlike_sites_e": {"Zr1": 1.4, "Zr2": 2.0}, "mean_basin_volumes_Å3": {"Al": 23.7, "Zr": 13.1, "N": 12.5}}, "structure": {"cell": {"a": 3.238, "c": 25.047}, "sites": [["Al", "2c", "1/3", "2/3", 0.25], ["Zr", "4e", 0, 0, 0.1572], ["Zr", "4f", "1/3", "2/3", 0.0547], ["N", "2a", 0, 0, 0], ["N", "4f", "1/3", "2/3", 0.6053]], "relaxed_in": "r²SCAN", "starting_structure": "a calculated one from the Open Quantum Materials Database"}, "ground_state": {"method": "r²SCAN", "program": "our DFT code", "energy_above_hull_meV_per_atom": 22, "magnetic_order": "none"}, "run_times": {"this_property": ["Our DFT code, r²SCAN single point with Bader charges (16 atoms, 450 k-points): 30 s on 4 vCPUs (AMD EPYC)."]}}